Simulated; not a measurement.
{"formula": "Y2Pd4ZnGa3", "space_group": "P-4m2", "property": "plasma frequency and Fermi velocity", "method": {"name": "r²SCAN", "program": "The DFT code and BoltzTraP2 26.3.1", "known_error": "In our tests on 28 metals, its plasma frequencies missed the measured ones by 13% in the median and were mostly too high, most of all in the magnets Fe and FeSn, at 1.7 and 2.6 times the measured."}, "notes": ["BoltzTraP2 interpolated the bands from 702 irreducible k-points. The sums over the Fermi surface are at 300 K, without spin–orbit coupling. The plasma frequency is Drude's, unscreened. All electrons are taken to have one mean free path λ, which isn't calculated. Correlations that make electrons heavier are left out."], "structure": {"cell": {"a": 4.056, "c": 11.038}, "sites": [["Y", "2g", 0, 0.5, 0.2563], ["Pd", "1a", 0, 0, 0], ["Pd", "1b", 0.5, 0.5, 0], ["Pd", "2g", 0, 0.5, 0.6426], ["Zn", "1c", 0.5, 0.5, 0.5], ["Ga", "1d", 0, 0, 0.5], ["Ga", "2g", 0, 0.5, 0.8661]], "relaxed_in": "r²SCAN", "starting_structure": "a calculated one from the Alexandria database"}, "values": {"plasma_frequency_eV": 4.73, "rms_fermi_velocity_1e5_m_per_s": 5.68, "resistivity_times_mean_free_path_1e-16_ohm_m2": 13.1, "lowest_plasma_frequency_eV": 3.81, "highest_plasma_frequency_eV": 5.13, "resistivity_times_mean_free_path_along_best_axis_1e-16_ohm_m2": 10.9, "resistivity_times_mean_free_path_along_worst_axis_1e-16_ohm_m2": 22.0}, "ground_state": {"method": "r²SCAN", "program": "dft", "energy_above_hull_meV_per_atom": 27, "magnetic_order": "none"}, "notes_on_the_results": {"notes": ["The plasma frequency is 5.13 eV in the ab plane and 3.81 along c, with a root mean square of 4.73. On their own k-mesh, these sums have 0.48 states per eV and atom at the Fermi level.", "The resistivity times λ is 10.9 × 10⁻¹⁶ Ω m² in the ab plane and 22.0 along c, with a harmonic mean of 13.1."]}, "run_times": {"this_property": ["r²SCAN single point with band energies (10 atoms, 256 k-points, bands at 50 k-points): 25 s on 4 vCPUs (AMD EPYC).", "r²SCAN single point with band energies, 6 runs (10 atoms, 256 k-points): from 14 s (bands at 126 k-points) to 30 s (bands at 320 k-points) on 16 vCPUs (AMD EPYC), summing to 2.3 min.", "BoltzTraP2, band interpolation and Boltzmann transport, 4 runs (10 atoms, 9 bands): from 6 s (50 irreducible k-points) to 9 s (702 irreducible k-points) on 4 vCPUs (AMD EPYC), summing to 30 s.", "Together these used 40 vCPU-minutes."]}}